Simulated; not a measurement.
{"formula": "Sr2Ag4GaSn3", "space_group": "P-4m2", "property": "orbital make-up of the electronic states", "method": {"name": "r²SCAN, with Löwdin's projections of the states", "program": "our DFT code", "known_error": "In our tests on 61 crystals, our DFT code and VASP agreed within 0.05 eV on a centre and 1 point on a share nine times in ten, but another choice of orbitals often changes a share by 10 to 60% of itself, and typically moves a centre by 0.1 eV, or by 0.3 for an early metal's d and 0.7 for a metal's p."}, "notes": ["Our DFT code projects the states on free atoms' orbitals, made orthogonal by Löwdin's method, and our own script averages over energy, so counts and shares are approximate.", "A shell's centre is the mean energy of the middle 80% of its filled states, over all its element's atoms, and its marks are the means around their 10% and 90% points. Its count includes its share of the bonds, so a formally empty shell has one too.", "Energies are from the Fermi level, and states are counted down to −12 eV, or −17 for Ga 4s, Ga 4p, Sn 5s and Sn 5p. A shell may have gaps between its marks, so its centre is a mean and needn't be a level. Weight in a distant band can pull a mark far out, and the centre too.", "Densities of states are of both spins, and are converged to about 5%, except beside narrow peaks and in dips. Those at the Fermi level are averaged over about 0.1 eV, so beside a steep edge they take in its tail.", "The rest of the states lies in shells that aren't named, such as most elements' outer s, or in no orbital, as between the atoms. Most metals' empty p shells aren't projected on, so their neighbours' counts and shares take in part of that weight.", "The empty d shell of Sr is projected on for the shares, and not for the counts.", "The d shell of Sr is wide enough to take in part of the neighbours' states, so its weight at the Fermi level can be too high.", "These states are calculated without spin–orbit coupling, which would split Sn 5p."], "values": {"filled_shells": {"Ag 4d": {"electrons_per_atom": 9.8, "centre_eV": -5.11, "lower_mark_eV": -5.8, "upper_mark_eV": -4.2}, "Ga 4s": {"electrons_per_atom": 1.5, "centre_eV": -5.8, "lower_mark_eV": -8.6, "upper_mark_eV": -1.6}, "Ga 4p": {"electrons_per_atom": 2.4, "centre_eV": -2.55, "lower_mark_eV": -7.0, "upper_mark_eV": -0.4}, "Sn 5s": {"electrons_per_atom": 1.6, "centre_eV": -7.37, "lower_mark_eV": -8.9, "upper_mark_eV": -2.5}, "Sn 5p": {"electrons_per_atom": 3.4, "centre_eV": -2.31, "lower_mark_eV": -5.6, "upper_mark_eV": -0.4}}, "states_at_the_fermi_level_per_eV_per_atom": 0.43, "mean_states_per_eV_per_atom_in_ranges_from_the_fermi_level": {"−1.5 to 0 eV": 0.49, "−0.3 to 0 eV": 0.46, "0 to 0.3 eV": 0.4, "0 to 1.5 eV": 0.32}, "shares_at_the_fermi_level_percent": {"Sn 5p": 46, "Sr 4d": 20, "Ga 4p": 12, "Ag 4d": 8, "Sn 5s": 3, "Ga 4s": 3, "the rest": 8}, "states_at_the_fermi_level_per_eV_per_atom_of_its_element": {"Sr 4d": 0.42, "Ag 4d": 0.081, "Ga 4s": 0.11, "Ga 4p": 0.52, "Sn 5s": 0.041, "Sn 5p": 0.66}}, "structure": {"cell": {"a": 4.585, "c": 11.677}, "sites": [["Sr", "2g", 0, 0.5, 0.2496], ["Ag", "1a", 0, 0, 0], ["Ag", "1b", 0.5, 0.5, 0], ["Ag", "2g", 0, 0.5, 0.6316], ["Ga", "1c", 0.5, 0.5, 0.5], ["Sn", "1d", 0, 0, 0.5], ["Sn", "2g", 0, 0.5, 0.8647]], "relaxed_in": "r²SCAN", "starting_structure": "a calculated one from the Alexandria database"}, "ground_state": {"method": "r²SCAN", "program": "our DFT code", "energy_above_hull_meV_per_atom": 40, "magnetic_order": "none"}, "notes_on_the_results": {"notes": ["Within 1.5 eV of the Fermi level the density of states, per eV and atom and averaged over about 0.1 eV, is highest (0.57) at −0.60 eV. It stays above half of that from −2.63 to +1.23 eV, which reaches beyond those 1.5 eV. Within 1.5 eV of the Fermi level it is lowest (0.11) at the upper end of that range."]}, "run_times": {"this_property": ["Our DFT code, r²SCAN single point with density of states, 2 runs (10 atoms, 192 k-points, 1,176-point k-mesh for the density of states): 37 to 42 s each on 16 vCPUs (AMD EPYC).", "Of these, the runs added for the analysis of the shells (methods run: r²SCAN) used 11 vCPU-minutes.", "Of these, the runs added for the analysis of the Fermi level (methods run: r²SCAN) used 9.9 vCPU-minutes.", "A calculation may also rest on runs that weren't added for it."]}}